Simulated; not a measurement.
{"material": "amorphous SiO₂/largely crystalline HfO₂ with an oxide layer of 75% Gd and 25% Ba", "family": "dipole layers between amorphous silica and largely crystalline hafnia", "design": {"dopant": "Ba", "codopant": "Gd", "share": 75}, "added_cations_1e14_per_cm2": {"Ba": 1.81, "Gd": 5.44}, "method": "Learned potentials made this structure. NEP89 quenched the two films, and PET-MAD relaxed them, and then, with every mass set to 25 u, melted the middle of the stack at 5000 K, held it at 3200 K for 4.5 ps, cooled it to 1400 K in 9 ps and then to 100 K, and relaxed it. r²SCAN in VASP at 420 eV (PAW, Γ point, dipole correction) then relaxed it for up to 12 steps, towards 0.12 eV/Å. Atoms tagged 0 stayed where the potentials put them, and those tagged 2 moved as one body. A threshold shift is the vacuum step of a blank, which is the same stack with a layer of HfO₂, less this stack's. The learned potential is poor for open 4f shells, so it melted Y in place of Gd, and only the DFT relaxation tells the two apart. There Gd is trivalent, with its 4f electrons held in the core, so their levels are left out of the gap. Our DFT code has no PAW file of Eu, Gd or Yb with 4f in the core, so VASP calculated these cells. The undoped ones are our DFT code's.", "check_against_measurements": "This method missed its check: for six elements, differences between mean shifts were 0.32 V off, where 0.25 was allowed and predicting no change gives 0.44. That supports a large change's direction, and not its size. The other quantities are unchecked. No measured shift was compared for Ba. Measured with Gd alone, in other stacks: about −0.35 V from a cap of unknown dose, though +0.11 V without the gate's silicon overlayer (Caraveo-Frescas et al., Applied Physics Letters, 2012).", "limits": "There is no silicon channel, gate metal or fixed charge, and the layer was put at the interface by hand. The potentials have no explicit long-range electrostatics. PET-MAD's energies favour large dipoles more than r²SCAN's do, so it probably exaggerates differences between layers. The slab's free faces can set its gap. The melt's height is fixed by an assumed volume for each oxide, which the added thickness mostly repeats.", "note": "This is one small glass. Its step scatters from glass to glass by 0.6 to 1.2 V, depending on the layer, so only the mean of many is a prediction. A state's shares are of its weight inside VASP's PAW spheres, and another division would give other shares.", "zero_of_the_shifts": "The blank only adds HfO₂ to HfO₂, which should shift nothing, yet its vacuum step lies 0.26 ± 0.05 V from that of the stack with no layer, for an unknown cause. So the zero of these shifts is unsure by about that much, and those from the blank were mostly more negative than the measured ones.", "threshold_shift_of_all_cells_V": {"mean": -0.857, "standard_error": 0.074, "cells": 128, "mean_from_the_stack_with_no_layer": -0.592}, "r2SCAN": {"vacuum_step_hafnia_less_silica_eV": -0.794, "slab_gap_eV": 4.009, "highest_filled_state_shares": {"Si": 0.0, "O": 0.91, "Hf": 0.01, "Gd": 0.07, "Ba": 0.01}, "lowest_empty_state_shares": {"Si": 0.0, "O": 0.17, "Hf": 0.83, "Gd": 0.0, "Ba": 0.0}, "threshold_shift_V": -0.811, "largest_force_left_eV_per_angstrom": 0.109, "dopants": {"Ba": {"effective_coordination_number": 5.3, "oxygen_bond_angstrom": 2.671, "share_of_its_oxygens_on_Si": 0.64, "share_of_its_oxygens_on_Hf": 0.36}, "Gd": {"effective_coordination_number": 4.94, "oxygen_bond_angstrom": 2.289, "share_of_its_oxygens_on_Si": 0.57, "share_of_its_oxygens_on_Hf": 0.48}}, "Si_O_Si_bridges": 39, "oxygens_on_one_Si": 18, "O_O_bonds": 0}, "structure_from_the_learned_potentials": {"cell_angstrom": [10.5, 10.5, 30.0], "elements": "Si Si O O Si O O Si O Si Si Si O O O O Si Si O O O O Si O O O O O Si O Si O O O O O Si O Si O Si O O O O O O O O O Si O Si Si Si Si O Si O O O O O Si Si O O O O O O Si O Hf O Hf O O O O O O O O O Hf O Hf Hf O O O O O O Hf Hf O Hf Hf O O O O O O Hf Hf O Hf Hf Hf O O Hf O Hf O O Hf O Hf O O Hf Hf O Hf O O O O O O Hf O O O O Hf O Hf O O Gd Gd Ba Gd O Gd O O O O Gd O O O Ba O O Gd O", "tags": "0110000100011010001011010101101001010110101110000001011100011110110101012221211111212112122112121111211222211121222122222222121122211122112211111111111111111111111", "positions_angstrom": [[4.136, 7.156, 6.609], [5.341, 0.62, 19.471], [1.564, 1.373, 10.669], [8.192, 3.64, 8.928], [0.783, 10.255, 6.261], [3.46, 0.611, 9.293], [5.888, 6.121, 8.828], [3.932, 6.456, 11.923], [10.328, 5.417, 8.206], [1.398, 2.364, 6.755], [1.23, 7.497, 6.18], [4.484, 7.444, 14.606], [0.808, 2.882, 14.276], [1.045, 3.868, 6.331], [1.94, 3.737, 9.719], [9.166, 0.664, 9.126], [3.33, 0.616, 7.686], [4.938, 7.411, 9.225], [2.434, 6.814, 12.502], [4.761, 0.127, 7.147], [7.553, 1.586, 10.836], [6.859, 1.271, 19.596], [5.347, 4.935, 7.806], [6.442, 10.349, 12.6], [4.253, 4.158, 8.715], [8.696, 1.188, 13.084], [7.31, 9.97, 7.362], [1.258, 6.388, 10.197], [9.114, 8.012, 11.334], [4.71, 5.647, 6.49], [0.902, 2.503, 9.697], [0.608, 2.029, 8.136], [0.932, 1.259, 5.626], [3.381, 0.287, 12.114], [3.703, 7.352, 8.168], [4.863, 6.545, 13.248], [5.804, 9.42, 7.431], [3.984, 2.542, 10.863], [0.186, 4.348, 13.871], [8.168, 1.87, 6.981], [8.639, 2.185, 9.799], [9.794, 10.191, 6.858], [5.578, 2.245, 14.5], [8.035, 7.191, 12.141], [3.808, 5.014, 11.231], [0.265, 6.257, 5.737], [1.03, 7.616, 7.81], [5.348, 8.243, 6.362], [2.071, 10.156, 7.28], [5.714, 8.797, 8.934], [7.937, 3.423, 7.354], [10.003, 2.759, 10.463], [8.584, 0.428, 7.605], [3.198, 1.128, 10.786], [3.516, 3.895, 10.116], [1.02, 6.409, 11.796], [6.418, 3.913, 7.177], [10.377, 4.962, 6.644], [2.784, 7.264, 5.752], [4.449, 7.452, 10.763], [8.834, 9.647, 11.464], [0.535, 4.971, 12.362], [0.336, 0.587, 17.352], [0.256, 6.779, 8.975], [7.808, 0.383, 11.995], [0.7, 5.523, 14.893], [2.973, 2.084, 7.056], [9.533, 7.578, 9.769], [0.846, 8.879, 5.41], [9.058, 4.356, 14.104], [8.918, 4.305, 6.399], [4.776, 2.251, 15.958], [3.57, 0.368, 24.526], [10.189, 7.365, 23.062], [6.056, 2.116, 22.762], [8.134, 2.59, 20.608], [6.053, 5.615, 22.769], [9.77, 5.543, 18.8], [8.351, 0.482, 15.859], [4.301, 1.715, 18.925], [4.724, 7.309, 20.901], [0.658, 9.668, 15.171], [0.804, 9.114, 22.77], [1.635, 2.046, 18.996], [0.802, 5.616, 22.776], [0.598, 3.779, 19.304], [9.247, 2.374, 19.012], [2.276, 2.116, 24.154], [8.751, 9.032, 20.039], [8.818, 3.864, 24.531], [8.779, 2.121, 22.567], [1.454, 6.932, 17.12], [8.645, 3.043, 16.548], [3.532, 2.123, 22.57], [10.018, 7.415, 20.806], [10.189, 3.865, 23.059], [3.189, 2.196, 20.529], [1.881, 5.403, 19.049], [0.904, 0.141, 19.278], [7.901, 1.481, 17.612], [6.054, 9.114, 22.767], [2.149, 9.046, 18.903], [9.81, 3.92, 20.96], [3.53, 9.113, 22.574], [3.567, 3.865, 24.529], [8.776, 5.614, 22.574], [2.275, 5.614, 24.159], [3.541, 8.993, 20.449], [4.219, 5.668, 18.467], [8.589, 5.776, 20.446], [2.275, 9.114, 24.157], [9.634, 9.592, 16.525], [8.818, 0.368, 24.521], [8.816, 7.365, 24.532], [7.524, 9.114, 24.155], [2.022, 3.825, 20.778], [10.192, 0.366, 23.054], [6.377, 3.864, 24.58], [3.527, 5.614, 22.572], [7.526, 2.116, 24.151], [3.566, 7.364, 24.527], [4.942, 0.366, 23.056], [6.379, 0.367, 24.58], [1.127, 3.864, 24.586], [3.516, 5.545, 20.441], [7.524, 5.614, 24.157], [4.566, 3.834, 20.953], [2.812, 5.262, 17.12], [1.129, 0.366, 24.58], [1.126, 7.367, 24.59], [6.376, 7.366, 24.583], [2.279, 7.302, 20.656], [4.83, 0.41, 21.022], [9.915, 0.141, 20.718], [4.938, 3.865, 23.055], [8.778, 9.111, 22.572], [7.296, 4.279, 20.262], [7.572, 7.404, 19.893], [0.804, 2.117, 22.767], [4.939, 7.363, 23.056], [1.064, 3.951, 17.201], [0.99, 7.28, 19.127], [3.672, 6.51, 15.671], [2.321, 0.286, 20.737], [7.845, 2.479, 14.616], [9.444, 5.117, 16.514], [0.584, 0.35, 12.923], [4.7, 0.058, 13.822], [6.052, 1.93, 16.951], [1.444, 7.642, 15.07], [9.336, 7.769, 15.652], [8.126, 9.963, 18.27], [3.729, 3.476, 16.381], [10.176, 8.793, 18.592], [7.707, 6.968, 14.359], [5.058, 9.596, 18.983], [7.471, 5.78, 16.093], [3.466, 8.665, 14.28], [6.036, 7.341, 17.771], [0.081, 7.719, 12.16], [5.895, 8.077, 15.068], [1.67, 2.048, 16.299], [3.668, 1.045, 15.689]]}, "structure_after_r2SCAN": {"cell_angstrom": [10.5, 10.5, 30.0], "elements": "Si Si O O Si O O Si O Si Si Si O O O O Si Si O O O O Si O O O O O Si O Si O O O O O Si O Si O Si O O O O O O O O O Si O Si Si Si Si O Si O O O O O Si Si O O O O O O Si O Hf O Hf O O O O O O O O O Hf O Hf Hf O O O O O O Hf Hf O Hf Hf O O O O O O Hf Hf O Hf Hf Hf O O Hf O Hf O O Hf O Hf O O Hf Hf O Hf O O O O O O Hf O O O O Hf O Hf O O Gd Gd Ba Gd O Gd O O O O Gd O O O Ba O O Gd O", "tags": "0110000100011010001011010101101001010110101110000001011100011110110101012221211111212112122112121111211222211121222122222222121122211122112211111111111111111111111", "positions_angstrom": [[4.136, 7.156, 6.609], [5.48, 0.743, 19.309], [1.582, 1.398, 10.659], [8.192, 3.64, 8.928], [0.783, 10.255, 6.261], [3.46, 0.611, 9.293], [5.888, 6.121, 8.828], [3.949, 6.475, 11.911], [10.328, 5.417, 8.206], [1.398, 2.364, 6.755], [1.23, 7.497, 6.18], [4.528, 7.519, 14.545], [0.871, 2.906, 14.195], [1.045, 3.868, 6.331], [1.947, 3.754, 9.712], [9.166, 0.664, 9.126], [3.33, 0.616, 7.686], [4.938, 7.411, 9.225], [2.446, 6.817, 12.484], [4.761, 0.127, 7.147], [7.539, 1.576, 10.8], [6.991, 1.422, 19.439], [5.347, 4.935, 7.806], [6.523, 10.326, 12.596], [4.253, 4.158, 8.715], [8.751, 1.245, 13.008], [7.31, 9.97, 7.362], [1.289, 6.416, 10.169], [9.123, 8.026, 11.291], [4.71, 5.647, 6.49], [0.907, 2.521, 9.696], [0.608, 2.029, 8.136], [0.932, 1.259, 5.626], [3.406, 0.288, 12.098], [3.703, 7.352, 8.168], [4.914, 6.607, 13.201], [5.804, 9.42, 7.431], [4.0, 2.552, 10.851], [0.239, 4.36, 13.776], [8.168, 1.87, 6.981], [8.638, 2.192, 9.792], [9.794, 10.191, 6.858], [5.582, 2.328, 14.38], [7.992, 7.209, 12.019], [3.844, 5.029, 11.224], [0.265, 6.257, 5.737], [1.03, 7.616, 7.81], [5.348, 8.243, 6.362], [2.071, 10.156, 7.28], [5.714, 8.797, 8.934], [7.937, 3.423, 7.354], [10.005, 2.761, 10.452], [8.584, 0.428, 7.605], [3.213, 1.139, 10.782], [3.523, 3.908, 10.12], [1.04, 6.4, 11.764], [6.418, 3.913, 7.177], [10.377, 4.962, 6.644], [2.784, 7.264, 5.752], [4.432, 7.479, 10.747], [8.894, 9.662, 11.442], [0.597, 4.93, 12.254], [0.308, 0.714, 17.31], [0.256, 6.779, 8.975], [7.859, 0.395, 11.963], [0.763, 5.558, 14.764], [2.973, 2.084, 7.056], [9.55, 7.6, 9.736], [0.846, 8.879, 5.41], [9.117, 4.401, 13.988], [8.918, 4.305, 6.399], [4.881, 2.357, 15.884], [3.714, 0.486, 24.356], [10.334, 7.484, 22.892], [6.2, 2.234, 22.592], [8.256, 2.722, 20.47], [6.198, 5.733, 22.599], [9.915, 5.653, 18.682], [8.442, 0.528, 15.774], [4.439, 1.839, 18.763], [4.857, 7.432, 20.731], [0.761, 9.797, 15.164], [0.948, 9.232, 22.6], [1.759, 2.137, 18.862], [0.946, 5.734, 22.605], [0.727, 3.879, 19.18], [9.386, 2.504, 18.904], [2.421, 2.235, 23.984], [8.892, 9.13, 19.938], [8.962, 3.983, 24.36], [8.923, 2.239, 22.396], [1.541, 6.999, 17.003], [8.842, 3.105, 16.432], [3.676, 2.241, 22.4], [10.164, 7.515, 20.676], [10.333, 3.984, 22.889], [3.332, 2.315, 20.371], [2.0, 5.507, 18.939], [1.034, 0.243, 19.171], [8.084, 1.582, 17.502], [6.198, 9.233, 22.597], [2.262, 9.157, 18.765], [9.94, 4.045, 20.82], [3.674, 9.232, 22.403], [3.712, 3.983, 24.358], [8.92, 5.733, 22.404], [2.42, 5.732, 23.989], [3.669, 9.107, 20.29], [4.329, 5.754, 18.341], [8.734, 5.886, 20.314], [2.42, 9.232, 23.987], [9.714, 9.665, 16.477], [8.962, 0.486, 24.35], [8.961, 7.484, 24.362], [7.669, 9.232, 23.985], [2.148, 3.918, 20.636], [10.337, 0.484, 22.883], [6.521, 3.982, 24.41], [3.671, 5.733, 22.402], [7.671, 2.235, 23.98], [3.711, 7.483, 24.357], [5.086, 0.484, 22.886], [6.523, 0.486, 24.41], [1.271, 3.982, 24.416], [3.638, 5.655, 20.294], [7.669, 5.732, 23.987], [4.692, 3.95, 20.797], [2.914, 5.335, 17.017], [1.274, 0.485, 24.41], [1.271, 7.486, 24.42], [6.521, 7.484, 24.412], [2.423, 7.421, 20.496], [4.98, 0.532, 20.859], [10.058, 0.249, 20.59], [5.083, 3.983, 22.885], [8.923, 9.23, 22.402], [7.442, 4.408, 20.1], [7.728, 7.512, 19.77], [0.949, 2.236, 22.597], [5.084, 7.482, 22.886], [1.191, 4.048, 17.099], [1.112, 7.375, 18.994], [3.755, 6.557, 15.59], [2.47, 0.4, 20.591], [7.862, 2.567, 14.539], [9.548, 5.228, 16.405], [0.623, 0.43, 12.915], [4.764, 0.098, 13.819], [6.256, 2.089, 16.774], [1.472, 7.714, 14.945], [9.443, 7.87, 15.532], [8.246, 10.057, 18.202], [3.844, 3.586, 16.284], [10.293, 8.874, 18.476], [7.744, 7.108, 14.267], [5.176, 9.72, 18.823], [7.528, 5.866, 15.973], [3.485, 8.71, 14.197], [6.131, 7.423, 17.708], [0.062, 7.673, 12.153], [5.914, 8.213, 15.002], [1.746, 2.089, 16.234], [3.795, 1.112, 15.717]]}, "run_times": ["melt and quench of 2 cells with the learned potential PET-MAD, 64 runs (163 atoms): 2,073 to 5,103 s each on 4 vCPUs (AMD EPYC, Intel Xeon).", "r²SCAN relaxation in VASP, 128 runs (163 atoms): 1,079 to 4,768 s each on 16 vCPUs (AMD EPYC, Intel Xeon).", "HSE06 single point in VASP, 4 runs (163 atoms): 1,829 to 2,457 s each on 16 vCPUs (AMD EPYC, Intel Xeon)."]}